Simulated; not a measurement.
{"formula": "KMoO(PO4)Cl", "space_group": "P4/nmm", "property": "electric field gradients and quadrupole couplings", "method": {"name": "r²SCAN+U (U = 2.7 eV on Mo)", "program": "dft", "known_error": "In our tests on 74 crystals, none a known magnet or with a U, 83 quadrupole couplings lay typically 10% from the measured ones, but small ones can be far off, and in four salts with nearly degenerate d orbitals Fe's Mössbauer splittings were mostly 1.6 to 3 times too large."}, "notes": ["The gradients are for atoms at rest. Vzz is the tensor's principal value of largest size. A coupling is the size of eQVzz/h, for the isotope's tabulated quadrupole moment Q (Stone, IAEA, INDC(NDS)-0833, 2021). A site's number counts its element's sites in the structure's order.", "The gradients are those of the magnetic state, whose order, uneven filling of the orbitals or slight distortion can give a site a gradient or an asymmetry that the structure's symmetry forbids. Where it makes a site's atoms differ, the largest is given. An NQR line leaves out the hyperfine field of that order, which would split it.", "The remaining notes are on the crystal's structure and ground state.", "The gap in r²SCAN+U may be too narrow, but a U on Mo or W can also open a gap in a crystal that is really a metal.", "r²SCAN+U can choose the wrong magnetic order, or give one to a crystal that really has none.", "A U can give moments to a compound with one d electron that really has none, as it does the metal SrVO₃, and VO₂, whose ions really pair."], "caution": "The crystal's structure or ground state is in some doubt; see the notes after the results.", "structure": {"origin_choice": 2, "cell": {"a": 6.464, "c": 7.342}, "sites": [["K", "2a", 0.75, 0.25, 0], ["Mo", "2c", 0.25, 0.25, 0.4073], ["P", "2b", 0.75, 0.25, 0.5], ["O", "2c", 0.25, 0.25, 0.6332], ["O", "8i", 0.25, 0.5625, 0.3716], ["Cl", "2c", 0.25, 0.25, 0.0518]], "relaxed_in": "r²SCAN+U (U = 2.7 eV on Mo)", "starting_structure": "a calculated one from the Materials Project"}, "values": {"sites": {"K": {"Vzz_1e21_V_per_m2": -0.35, "asymmetry": 0.0, "isotope": "39K", "quadrupole_coupling_size_MHz": 0.513, "highest_NQR_line_MHz": 0.257}, "Mo": {"Vzz_1e21_V_per_m2": 8.56, "asymmetry": 0.0, "isotope": "95Mo", "quadrupole_coupling_size_MHz": 4.55, "highest_NQR_line_MHz": 1.37}, "P": {"Vzz_1e21_V_per_m2": 0.81, "asymmetry": 0.01}, "O1": {"Vzz_1e21_V_per_m2": -5.29, "asymmetry": 0.0, "isotope": "17O", "quadrupole_coupling_size_MHz": 3.27, "highest_NQR_line_MHz": 0.982}, "O2": {"Vzz_1e21_V_per_m2": 10.1, "asymmetry": 0.36, "isotope": "17O", "quadrupole_coupling_size_MHz": 6.22, "highest_NQR_line_MHz": 1.82}, "Cl": {"Vzz_1e21_V_per_m2": 3.48, "asymmetry": 0.0, "Vzz_axis": "along c (towards a neighbouring Mo)", "isotope": "35Cl", "quadrupole_coupling_size_MHz": 6.87, "highest_NQR_line_MHz": 3.44}}}, "ground_state": {"method": "r²SCAN+U", "program": "dft", "energy_above_hull_meV_per_atom": 0, "magnetic_order": "antiferromagnetic"}, "notes_on_the_results": {"notes": ["By Löwdin's projections, Cl's p orbital along the axis of Vzz holds 1.83 electrons, and the two across it 1.92 each on average. These counts move charge from anions to cations, so they compare only between sites with like neighbours, and to about 0.03 electron. In our tests an imbalance of under 0.2 electron followed the gradient poorly.", "The remaining notes are on the crystal's structure and ground state.", "The electrons with a U may settle in several states, and this is the lowest that a search found in this cell."]}, "run_times": {"this_property": ["r²SCAN+U single point with electric field gradients (36 atoms, 4×4×4 k-mesh, spin-polarised): 37 s on 16 vCPUs (AMD EPYC).", "r²SCAN+U single point (36 atoms, 4×4×4 k-mesh, spin-polarised): 50 s on 16 vCPUs (AMD EPYC).", "Together these used 23 vCPU-minutes."]}}